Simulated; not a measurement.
{"formula": "VFe2", "space_group": "I4/mmm", "property": "Bader charges", "method": {"name": "r²SCAN, with Bader's analysis of the density", "program": "our DFT code", "known_error": "In our tests on over 100 crystals, our DFT code's and VASP's mean charges of an element differed by 0.01 e in the median, and by about 0.3 e at most, in perchlorates, where our DFT code's match a calculation with all the electrons."}, "notes": ["A Bader charge is not an oxidation state: in a salt it's usually smaller, and in an alloy it also counts how the atoms share the space.", "Our own script averages the atoms' charges, and gives any maximum of the density on a bond between two like atoms of a non-metal or metalloid to those atoms.", "Electrons between the atoms, as in an electride, count as an atom's unless the density has a maximum there.", "The remaining notes are on the crystal's structure and ground state.", "r²SCAN can give a metal moments that are too large, or that the real one lacks, and can choose the wrong order."], "structure": {"cell": {"a": 2.941, "c": 8.515}, "sites": [["V", "2a", 0, 0, 0], ["Fe", "4e", 0, 0, 0.3334]], "relaxed_in": "r²SCAN", "starting_structure": "a calculated one from the Alexandria database"}, "values": {"mean_charges_e": {"V": 0.82, "Fe": -0.41}, "mean_basin_volumes_Å3": {"V": 10.4, "Fe": 13.2}}, "ground_state": {"method": "r²SCAN", "program": "our DFT code", "energy_above_hull_meV_per_atom": 0, "magnetic_order": "ferrimagnetic"}, "run_times": {"this_property": ["Our DFT code, r²SCAN single point with Bader charges (3 atoms, 6,561 k-points, spin-polarised): 57 s on 4 vCPUs (AMD EPYC)."]}}